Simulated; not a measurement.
{"step": "Ti(CH2)* → Ti* + CH2*", "face": "Ti₅Si₃(0001)", "about": "Part of a network of reactions for the thermal atomic layer deposition of Ti5Si3 on itself. The slab was cut from the crystal at rev-vdW-DF2's lattice (a = 7.444, c = 5.105 Å), and is 7.7 Å thick, with its lowest 53% of atoms held and Si and Ti outermost. In rev-vdW-DF2 it had the lowest surface energy of 13 endings of 3 low-index faces that aren't polar, each in its smallest cell, at chemical potentials midway between those of the film's equilibria with its two neighbouring solids. It's a magnet in rev-vdW-DF2, with up to 0.3 μB on an atom, and the learned potentials that proposed its structures take no spin. In rev-vdW-DF2's tests of this slab with Cl, CO and an adatom, a finer k-mesh than the energies' moved an energy of adsorption by up to 0.005 eV (0.2%), and more held layers by 0.08 eV (3.8%), where the percentages are of those energies' mean size. The moments lie in the slab's held underside, and the calculated crystal has none. They vary by a few μB a cell with the method and the k-mesh, at little cost in energy. r²SCAN+rVV10 would make the clean slab a stronger magnet, and 10 meV an atom lower than without spin, but that state isn't used.", "method": "Plane-wave PAW DFT in our DFT code. rev-vdW-DF2 made the structures and vibrations, from starts that learned potentials proposed, and r²SCAN+rVV10, optB88-vdW and RPBE are single points on those structures. optB88-vdW is close kin to rev-vdW-DF2, so their agreement shows little, and RPBE has no dispersion, so it binds large fragments too weakly. A star marks what is adsorbed. Each fragment is alone in its cell on a clean face, where a film that grows is crowded and rough. Energies are electronic, with no zero-point energy unless they say so. The slab is Ti54Si36, with its lowest 48 atoms held, in a cell of 1.44 nm² by 22.5 Å, with a dipole correction. Its k-mesh is 2×2 shifted for structures and 3×3 shifted for energies, which are extrapolated from a Gaussian smearing of 0.2 eV. Each energy had a search for lower electronic states. rev-vdW-DF2's also tested for a magnet, and the other methods have spin only where it found one. Wavenumbers are with the slab held still, so by the reduced mass the stretch of a bond to one of its atoms is too low, by up to about half where that atom is much the lighter. Reactants and products are each at their lowest found, and apart, from runs that aren't among those timed here. Atoms count as bonded within 1.22 times the sum of their covalent radii plus 0.1 Å, and hollows of different stacking aren't told apart.", "search": "The learned potential PET-MAD began 18 scans and 40 guesses with the bonds half made, and refined the lowest, which it also tried at 24 other places. Another learned potential climbed from 32 copies of the lowest tops. DFT tried 1 of the lowest paths, and a lower one may exist. Moves between sites and conformers are taken to be faster than the step. One calculator jumped between all these structures, which is the likely cause of any warning on its trajectory's energy.", "known_errors": ["Against 15 barriers of small molecules on Ru, Rh, Ir and NiAl, derived from measurements (three are those of functionals that match molecular beams, one of them RPBE), the mean absolute error was 0.41 eV (46% of the mean size) in rev-vdW-DF2, 0.50 (55%) in r²SCAN+rVV10, 0.35 (39%) in optB88-vdW and 0.16 (18%) in RPBE. On average rev-vdW-DF2 put the 7 from the gas 0.56 eV (77%) too low, the 5 splittings on the surface 0.29 eV (31%) too low and the 3 recombinations 0.28 eV (22%) too high. In rev-vdW-DF2, 29 differences between them of over 0.2 eV (0.87 on average) were 58% off, and 86% had the right sign. So rev-vdW-DF2 missed our pass mark (0.2 eV and 25%, with differences under 50% off and 85% right in sign). RPBE met it. Trends between faces are barely tested. No measured case had a halogen, a precursor or a large ligand, or was on Mo or a silicide.", "In all 26 whole reactions that were checked against tabulated enthalpies (of metal halides, carbonyls and RuO₄), all four methods put the way from the gaseous precursor to the film too far uphill, by a mean 1.6 to 1.9 eV a molecule (47% to 57% of the mean size). Their spread doesn't show this error, and how it's shared among the steps is unknown.", "A random 162 steps were searched again on PET-MAD alone, about three times as hard and from another seed. In rev-vdW-DF2 its top was over 0.1 eV lower (about 14% of a typical barrier) in 24, and that much higher in 11. Only 10 of the lower ones were converged saddles that lead to the products, and those were at most 0.5 eV lower.", "As a test of the program alone, VASP made r²SCAN+rVV10 single points on the same structures for 1099 steps of smaller fragments without spin. Its barriers differed from our DFT code's by a mean 0.004 eV (0.6% of their mean size), and by at most 0.03."], "outcome": "The top is a saddle that was converged on DFT's forces, with a negative curvature along its mode. DFT relaxations from its two sides gave the structures before and after it. Those could stop at 0.05 eV/Å, so either may be a shelf and no true minimum.", "top_above_the_reactants_eV": {"rev-vdW-DF2": 0.04, "r²SCAN+rVV10": 0.06, "optB88-vdW": 0.03, "RPBE": 0.05, "range": "0.03 eV, of values near zero (0.03 eV without RPBE)"}, "reaction_energy_eV": {"rev-vdW-DF2": -0.28, "r²SCAN+rVV10": -0.24, "optB88-vdW": -0.28, "RPBE": -0.2, "range": "0.08 eV, 32% of their mean size (0.04 eV without RPBE)", "signs": "agree"}, "rates": {"about": "By transition-state theory, at kT/h over the highest in free energy of the top and the two sides, with no tunnelling, diffusion or count of equivalent paths. Where two fragments meet, a constant is per site, and is to be multiplied by both coverages. The adsorbate's atoms vibrate harmonically on a rigid slab, with imaginary modes and those under 50 cm⁻¹ raised to that, which understates the entropy of what is loosely bound.", "°C": [200, 300, 400], "forward": {"rev-vdW-DF2_zero_point_change_to_the_top_eV": 0.0, "rev-vdW-DF2_prefactor_over_the_top_at_300_°C_per_s": "4.9e+12", "log10_rate_constant_per_s": {"rev-vdW-DF2": [12.2, 12.3, 12.4], "r²SCAN+rVV10": [12.0, 12.1, 12.2], "optB88-vdW": [12.4, 12.4, 12.5], "RPBE": [12.2, 12.3, 12.3], "range": [0.4, 0.3, 0.3], "range_without_RPBE": [0.4, 0.3, 0.3]}}, "backward": {"rev-vdW-DF2_zero_point_change_to_the_top_eV": 0.0, "rev-vdW-DF2_prefactor_over_the_top_at_300_°C_per_s": "2.8e+12", "log10_rate_constant_per_s": {"rev-vdW-DF2": [9.0, 9.6, 10.0], "r²SCAN+rVV10": [9.2, 9.8, 10.2], "optB88-vdW": [9.2, 9.7, 10.1], "RPBE": [9.8, 10.2, 10.6], "range": [0.8, 0.6, 0.6], "range_without_RPBE": [0.2, 0.2, 0.2]}}}, "in_rev-vdW-DF2": {"apart": {"Ti(CH2)*": "Ti to 3 Si and 4 Ti; C to 1 Si and 1 Ti; H to 1 Ti", "Ti*": "Ti to 3 Si and 4 Ti", "CH2*": "C to 3 Ti; H to 1 Ti (×2)"}, "along_the_path": {"before": {"eV_against_the_top_on_the_structures_mesh": -0.05, "parting_Ti1–C2_Å": 2.26, "bonded": "Ti to 3 Si and 4 Ti; C to 1 Si and 1 Ti; H to 1 Ti"}, "top": {"eV_against_the_top_on_the_structures_mesh": 0.0, "parting_Ti1–C2_Å": 2.86, "bonded": "Ti to 3 Si and 4 Ti; C to 1 Si and 2 Ti; H to 1 Ti"}, "after": {"eV_against_the_top_on_the_structures_mesh": 0.0, "parting_Ti1–C2_Å": 3.24, "bonded": "Ti to 3 Si and 4 Ti; C to 1 Si and 2 Ti; H to 1 Ti"}}, "at_the_top": {"bonds_to_the_slab_Å": {"Ti1–Ti(s)": [2.48, 3.13, 3.19, 3.19], "Ti1–Si(s)": [2.54, 2.56, 2.58], "C2–Si(s)": [1.97], "C2–Ti(s)": [2.19, 2.29], "H3–Ti(s)": [2.04]}, "own_bonds_Å": {"C2–H3": 1.14, "C2–H4": 1.1}, "bader_charge_e": "not given, as its basins were doubtful", "work_function_eV": {"clean": 4.54, "with_it": 4.05}, "d_band_centre_of_the_bonded_atoms_when_clean_eV": 1.0, "moment_of_the_cell_μB": {"clean": 2.07, "with_it": 3.83}, "largest_move_of_a_slab_atom_Å": 0.18, "wavenumbers_cm-1": "114 184 206 235 293 373 516 568 701 1384 2593 2967", "structure_Å": "Ti1 0.00 0.00 1.19; C2 -1.96 -2.07 1.28; H3 -1.02 -2.52 1.73; H4 -2.64 -1.94 2.14; Ti(s) 0.09 0.04 -1.29; Ti(s) -2.09 1.96 -0.23; Ti(s) 2.71 0.96 -0.20; Ti(s) -0.53 -2.73 -0.24; Si(s) -2.10 -0.66 -0.08; Si(s) 0.42 2.30 0.10; Si(s) 1.82 -1.43 0.09; Ti(s) -3.61 -2.75 -0.17"}}, "doubts": ["Some of these results are doubtful; see the notes after them."], "notes_on_the_results": {"doubts": ["Ti(CH2)* has no spin in r²SCAN+rVV10, which would make the slab a stronger magnet. Its energy includes rev-vdW-DF2's change with spin less the clean slab's, of -0.02 eV.", "Ti(CH2)* had the program's warning on its electronic state: changed order, unconfirmed state.", "Ti* has no spin in r²SCAN+rVV10, which would make the slab a stronger magnet. Its energy includes rev-vdW-DF2's change with spin less the clean slab's, of -0.09 eV.", "CH2* has no spin in r²SCAN+rVV10, which would make the slab a stronger magnet. Its energy includes rev-vdW-DF2's change with spin less the clean slab's, of -0.01 eV.", "CH2* had the program's warning on its electronic state: unconfirmed state.", "On a rigid slab the saddle has no imaginary mode, so its lowest one is left out of the rates.", "The top has no spin in r²SCAN+rVV10, which would make the slab a stronger magnet. Its energy includes rev-vdW-DF2's change with spin less the clean slab's, of -0.04 eV.", "The top had the program's warning on its electronic state: unconfirmed state."]}, "run_times": ["a search for a fragment's poses with the learned potential PET-MAD (94 atoms): 161 s on 16 vCPUs (AMD EPYC).", "a search for a step's saddles with the learned potential PET-MAD (94 atoms): 988 s on 16 vCPUs (Intel Xeon).", "rev-vdW-DF2 search for a saddle and its ends in our DFT code, with the learned potential PET-MAD choosing the steps, 2 runs (94 atoms): 728 to 1,576 s each on 16 vCPUs (AMD EPYC).", "rev-vdW-DF2 relaxation of a slab in our DFT code (90 atoms): 360 s on 16 vCPUs (AMD EPYC).", "rev-vdW-DF2 single point on a slab in our DFT code, with a search for lower electronic states, 5 runs (90 to 94 atoms): 65 to 2,225 s each on 16 vCPUs (AMD EPYC, Intel Xeon).", "r²SCAN+rVV10 single point on a slab in our DFT code, with a search for lower electronic states, 2 runs (90 to 94 atoms): 151 to 187 s each on 16 vCPUs (AMD EPYC).", "optB88-vdW single point on a slab in our DFT code, with a search for lower electronic states, 2 runs (90 to 94 atoms): 1,603 to 1,691 s each on 16 vCPUs (Intel Xeon).", "RPBE single point on a slab in our DFT code, with a search for lower electronic states, 2 runs (90 to 94 atoms): 799 to 2,335 s each on 16 vCPUs (AMD EPYC, Intel Xeon).", "searches for saddles and their ends with a learned potential, and not DFT (94 atoms): 25 s on one shared H100.", "rev-vdW-DF2 force constants of an adsorbate by finite differences in our DFT code (94 atoms): 839 s on 16 vCPUs (AMD EPYC)."]}